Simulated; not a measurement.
{"material": "amorphous SiO₂/largely crystalline HfO₂ with an oxide layer of 75% Ga and 25% Mo", "family": "dipole layers between amorphous silica and largely crystalline hafnia", "design": {"dopant": "Mo", "codopant": "Ga", "share": 75}, "added_cations_1e14_per_cm2": {"Ga": 5.44, "Mo": 1.81}, "method": "Learned potentials made this structure. NEP89 quenched the two films, and PET-MAD relaxed them, and then, with every mass set to 25 u, melted the middle of the stack at 5000 K, held it at 3200 K for 4.5 ps, cooled it to 1400 K in 9 ps and then to 100 K, and relaxed it. r²SCAN at 500 eV (PAW, Γ point, dipole correction) then relaxed it for up to 12 steps, towards 0.12 eV/Å. Atoms tagged 0 stayed where the potentials put them, and those tagged 2 moved as one body. The undoped stacks' and crystalline oxides' values were calculated beforehand in the DFT code, with the same PAW files. A threshold shift is the vacuum step of a blank, which is the same stack with a layer of HfO₂, less this stack's.", "check_against_measurements": "This method missed its check: for six elements, differences between mean shifts were 0.32 V off, where 0.25 was allowed and predicting no change gives 0.44. That supports a large change's direction, and not its size. The other quantities are unchecked. No measured shift was compared for Ga. No measured shift was compared for Mo.", "limits": "There is no silicon channel, gate metal or fixed charge, and the layer was put at the interface by hand. The potentials have no explicit long-range electrostatics. PET-MAD's energies favour large dipoles more than r²SCAN's do, so it probably exaggerates differences between layers. The slab's free faces can set its gap. The melt's height is fixed by an assumed volume for each oxide, which the added thickness mostly repeats.", "note": "This is one small glass. Its step scatters from glass to glass by 0.6 to 1.2 V, depending on the layer, so only the mean of many is a prediction. A state's shares are as the DFT code divides it among the atoms, and another division would give other shares.", "zero_of_the_shifts": "The blank only adds HfO₂ to HfO₂, which should shift nothing, yet its vacuum step lies 0.26 ± 0.05 V from that of the stack with no layer, for an unknown cause. So the zero of these shifts is unsure by about that much, and those from the blank were mostly more negative than the measured ones.", "threshold_shift_of_all_cells_V": {"mean": 0.204, "standard_error": 0.068, "cells": 126, "mean_from_the_stack_with_no_layer": 0.467}, "r2SCAN": {"vacuum_step_hafnia_less_silica_eV": -0.428, "slab_gap_eV": 2.231, "highest_filled_state_shares": {"O": 0.95, "Si": 0.0, "Hf": 0.05, "Ga": 0.0, "Mo": 0.0}, "lowest_empty_state_shares": {"O": 0.4, "Si": 0.0, "Hf": 0.03, "Ga": 0.01, "Mo": 0.56}, "threshold_shift_V": -1.363, "largest_force_left_eV_per_angstrom": 0.074, "dopants": {"Ga": {"effective_coordination_number": 3.81, "oxygen_bond_angstrom": 1.847, "share_of_its_oxygens_on_Si": 0.42, "share_of_its_oxygens_on_Hf": 0.37}, "Mo": {"effective_coordination_number": 3.95, "oxygen_bond_angstrom": 1.769, "share_of_its_oxygens_on_Si": 0.0, "share_of_its_oxygens_on_Hf": 0.5}}, "Si_O_Si_bridges": 44, "oxygens_on_one_Si": 8, "O_O_bonds": 0}, "structure_from_the_learned_potentials": {"cell_angstrom": [10.5, 10.5, 29.0], "elements": "O O Si O Si O Si O O O O Si O Si O O Si O O O O O O Si O O O O Si O O O Si Si Si O O Si O O Si O Si O O Si Si O O Si O Si Si O Si Si O O O O O O O O O O O Si O O Si Si Hf O O Hf O Hf Hf O O O O O O Hf O Hf O O O O O Hf Hf O Hf Hf O O Hf Hf O O Hf Hf Hf O O Hf O Hf O O O O O O Hf Hf O O O Hf O Hf O O O O O O O O O O O O Hf O O O Hf Hf O O Ga Ga O O O O O Ga O O Ga Mo Ga O Mo O O Ga O O O", "tags": "11100011000100101010111111001111011110100100110001010000101110011011010122222211221222221121222212211121121121211122221212121121112111112112112111111111111111111111111", "positions_angstrom": [[6.979, 2.6, 10.209], [3.471, 5.438, 10.017], [0.4, 6.17, 10.644], [10.055, 2.446, 8.92], [4.059, 4.326, 5.97], [10.076, 6.903, 7.761], [3.077, 5.932, 11.489], [4.926, 2.74, 11.883], [9.13, 8.247, 5.883], [6.52, 6.773, 7.724], [8.006, 0.011, 5.815], [4.297, 8.639, 10.644], [5.602, 4.932, 5.904], [1.937, 6.441, 5.662], [1.14, 7.303, 9.717], [5.473, 0.71, 6.552], [7.089, 5.35, 12.121], [7.048, 4.171, 7.956], [7.254, 6.98, 12.132], [9.766, 10.467, 7.668], [9.051, 0.476, 10.196], [5.572, 8.03, 9.862], [3.436, 9.417, 9.487], [3.45, 0.555, 9.321], [4.859, 3.496, 9.254], [9.7, 6.794, 11.456], [3.003, 5.303, 5.124], [2.064, 6.485, 7.287], [9.41, 0.087, 11.727], [4.943, 0.939, 9.816], [2.039, 3.444, 9.244], [8.309, 4.384, 12.543], [3.913, 1.186, 6.396], [8.42, 7.729, 11.287], [6.422, 3.906, 9.453], [4.56, 9.627, 11.893], [1.502, 5.741, 11.739], [9.46, 9.825, 6.178], [6.555, 5.096, 10.585], [7.665, 1.368, 8.009], [1.809, 9.397, 5.919], [8.111, 7.84, 9.7], [6.841, 5.403, 6.901], [6.835, 9.361, 7.928], [8.813, 0.925, 13.006], [0.517, 3.36, 9.803], [6.793, 7.977, 8.783], [0.389, 10.054, 5.394], [3.007, 0.001, 5.687], [7.222, 0.926, 13.332], [3.948, 2.685, 5.677], [3.434, 4.198, 8.991], [1.074, 7.456, 8.122], [0.328, 6.162, 5.357], [9.141, 1.09, 8.684], [9.542, 6.713, 6.235], [6.794, 2.204, 14.166], [3.537, 4.511, 7.45], [2.367, 1.859, 12.921], [6.569, 0.728, 11.874], [10.425, 4.864, 9.825], [3.166, 1.264, 7.842], [1.465, 8.93, 7.482], [0.554, 2.707, 11.283], [3.564, 7.454, 11.514], [2.218, 7.992, 5.157], [0.514, 0.143, 11.968], [5.777, 1.756, 10.935], [8.254, 5.712, 6.121], [2.336, 1.069, 10.349], [6.946, 0.243, 7.058], [1.476, 1.416, 11.669], [9.845, 8.816, 23.439], [2.842, 2.319, 21.87], [8.091, 4.723, 23.866], [8.094, 0.909, 22.35], [9.84, 2.321, 21.867], [4.593, 0.909, 22.354], [4.812, 5.251, 18.375], [8.183, 3.718, 20.003], [2.842, 7.567, 21.854], [1.094, 9.961, 23.871], [8.121, 1.17, 20.173], [8.097, 9.965, 23.872], [9.844, 5.04, 22.051], [6.344, 8.818, 23.443], [6.342, 10.294, 22.061], [1.095, 6.155, 22.334], [8.078, 6.427, 20.21], [1.156, 3.702, 19.822], [4.59, 9.965, 23.876], [1.262, 8.833, 19.707], [9.849, 7.567, 21.851], [2.844, 3.572, 23.452], [6.343, 3.576, 23.447], [8.091, 2.279, 23.823], [1.034, 5.244, 18.553], [9.842, 3.574, 23.449], [9.845, 10.294, 22.055], [6.282, 1.223, 18.269], [4.672, 6.005, 14.572], [9.951, 7.963, 19.727], [4.595, 2.277, 23.827], [2.836, 6.216, 18.316], [6.372, 7.847, 19.722], [1.094, 0.908, 22.349], [9.872, 2.457, 19.742], [1.077, 6.373, 20.234], [1.093, 7.519, 23.81], [8.139, 5.208, 18.613], [1.094, 4.717, 23.867], [2.826, 7.71, 19.774], [2.929, 7.198, 14.948], [6.486, 6.5, 18.211], [6.344, 5.041, 22.046], [8.096, 7.525, 23.805], [6.339, 2.32, 21.867], [2.845, 5.038, 22.053], [2.747, 2.298, 19.681], [8.094, 6.158, 22.332], [8.094, 8.973, 19.957], [4.595, 4.722, 23.868], [9.704, 9.185, 18.099], [2.843, 8.816, 23.442], [3.358, 8.846, 17.351], [7.998, 10.39, 18.413], [1.089, 2.274, 23.824], [4.709, 6.392, 20.147], [0.625, 2.473, 15.749], [6.491, 4.02, 18.219], [6.345, 7.57, 21.853], [6.202, 5.091, 13.552], [4.709, 5.358, 16.323], [1.012, 1.24, 20.223], [3.69, 5.12, 12.777], [9.868, 3.97, 18.068], [4.597, 7.524, 23.805], [4.476, 8.926, 19.881], [6.352, 2.616, 19.72], [2.843, 10.292, 22.058], [6.592, 10.084, 14.081], [4.606, 1.162, 20.254], [4.594, 6.156, 22.332], [4.667, 10.475, 18.59], [8.433, 3.96, 15.758], [8.14, 10.066, 16.273], [9.425, 2.782, 16.643], [7.668, 3.79, 14.159], [9.311, 1.506, 17.924], [9.886, 6.479, 18.292], [3.078, 1.045, 18.162], [3.542, 9.898, 14.707], [0.901, 9.062, 15.749], [3.598, 3.172, 12.963], [6.297, 9.204, 18.12], [4.421, 3.622, 19.572], [4.971, 9.332, 13.581], [2.646, 8.754, 15.745], [7.21, 8.744, 15.296], [3.341, 3.562, 14.791], [1.968, 3.617, 15.981], [5.567, 7.856, 14.632], [8.763, 9.126, 11.976], [9.611, 8.812, 16.336], [1.208, 5.159, 16.071], [2.5, 3.563, 17.669], [8.612, 7.617, 15.401]]}, "structure_after_r2SCAN": {"cell_angstrom": [10.5, 10.5, 29.0], "elements": "O O Si O Si O Si O O O O Si O Si O O Si O O O O O O Si O O O O Si O O O Si Si Si O O Si O O Si O Si O O Si Si O O Si O Si Si O Si Si O O O O O O O O O O O Si O O Si Si Hf O O Hf O Hf Hf O O O O O O Hf O Hf O O O O O Hf Hf O Hf Hf O O Hf Hf O O Hf Hf Hf O O Hf O Hf O O O O O O Hf Hf O O O Hf O Hf O O O O O O O O O O O O Hf O O O Hf Hf O O Ga Ga O O O O O Ga O O Ga Mo Ga O Mo O O Ga O O O", "tags": "11100011000100101010111111001111011110100100110001010000101110011011010122222211221222221121222212211121121121211122221212121121112111112112112111111111111111111111111", "positions_angstrom": [[7.036, 2.602, 10.166], [3.46, 5.548, 9.907], [0.455, 6.158, 10.642], [10.055, 2.446, 8.92], [4.059, 4.326, 5.97], [10.076, 6.903, 7.761], [3.138, 5.969, 11.423], [5.009, 2.581, 11.845], [9.13, 8.247, 5.883], [6.52, 6.773, 7.724], [8.006, 0.011, 5.815], [4.315, 8.66, 10.617], [5.602, 4.932, 5.904], [1.937, 6.441, 5.662], [1.157, 7.314, 9.712], [5.473, 0.71, 6.552], [7.213, 5.338, 12.09], [7.048, 4.171, 7.956], [7.326, 6.977, 12.115], [9.766, 10.467, 7.668], [9.113, 0.456, 10.18], [5.555, 8.004, 9.827], [3.438, 9.45, 9.482], [3.523, 0.58, 9.316], [4.86, 3.536, 9.304], [9.751, 6.781, 11.438], [3.003, 5.303, 5.124], [2.064, 6.485, 7.287], [9.528, 0.077, 11.699], [5.066, 0.901, 9.706], [2.058, 3.459, 9.246], [8.466, 4.387, 12.438], [3.913, 1.186, 6.396], [8.485, 7.732, 11.271], [6.438, 3.913, 9.459], [4.684, 9.64, 11.837], [1.573, 5.723, 11.72], [9.46, 9.825, 6.178], [6.621, 5.1, 10.572], [7.665, 1.368, 8.009], [1.809, 9.397, 5.919], [8.118, 7.861, 9.696], [6.841, 5.403, 6.901], [6.835, 9.361, 7.928], [8.938, 0.916, 12.974], [0.53, 3.362, 9.791], [6.793, 7.977, 8.783], [0.389, 10.054, 5.394], [3.007, 0.001, 5.687], [7.336, 0.885, 13.261], [3.948, 2.685, 5.677], [3.441, 4.229, 8.991], [1.074, 7.456, 8.122], [0.328, 6.162, 5.357], [9.141, 1.09, 8.684], [9.542, 6.713, 6.235], [6.896, 2.187, 14.046], [3.537, 4.511, 7.45], [2.4, 1.98, 12.946], [6.741, 0.66, 11.774], [10.46, 4.872, 9.806], [3.166, 1.264, 7.842], [1.465, 8.93, 7.482], [0.586, 2.702, 11.261], [3.553, 7.51, 11.495], [2.218, 7.992, 5.157], [0.637, 0.151, 11.908], [5.889, 1.674, 10.873], [8.254, 5.712, 6.121], [2.516, 1.163, 10.411], [6.946, 0.243, 7.058], [1.564, 1.467, 11.679], [10.142, 8.637, 23.306], [3.139, 2.139, 21.737], [8.388, 4.543, 23.732], [8.391, 0.729, 22.217], [10.137, 2.142, 21.734], [4.89, 0.729, 22.22], [5.108, 5.072, 18.296], [8.487, 3.536, 19.881], [3.139, 7.387, 21.72], [1.391, 9.781, 23.738], [8.42, 0.991, 20.03], [8.394, 9.786, 23.738], [10.141, 4.86, 21.918], [6.641, 8.638, 23.31], [6.639, 10.114, 21.928], [1.392, 5.975, 22.2], [8.392, 6.263, 20.083], [1.472, 3.519, 19.66], [4.887, 9.785, 23.743], [1.522, 8.647, 19.549], [10.146, 7.388, 21.718], [3.141, 3.393, 23.318], [6.64, 3.396, 23.314], [8.388, 2.1, 23.69], [1.325, 5.082, 18.423], [10.139, 3.394, 23.316], [10.142, 10.114, 21.922], [6.571, 1.045, 18.132], [4.827, 5.882, 14.524], [10.213, 7.772, 19.588], [4.892, 2.098, 23.694], [3.127, 6.049, 18.202], [6.656, 7.68, 19.591], [1.391, 0.728, 22.216], [10.178, 2.265, 19.608], [1.353, 6.195, 20.099], [1.39, 7.339, 23.676], [8.432, 5.019, 18.503], [1.391, 4.537, 23.734], [3.097, 7.544, 19.652], [3.102, 7.072, 14.847], [6.79, 6.312, 18.115], [6.641, 4.861, 21.912], [8.393, 7.345, 23.672], [6.636, 2.14, 21.733], [3.142, 4.858, 21.92], [3.05, 2.115, 19.557], [8.391, 5.978, 22.198], [8.365, 8.813, 19.827], [4.892, 4.542, 23.734], [9.928, 8.952, 17.924], [3.14, 8.636, 23.308], [3.569, 8.739, 17.198], [8.278, 10.22, 18.274], [1.386, 2.094, 23.691], [5.001, 6.22, 20.027], [0.946, 2.348, 15.635], [6.78, 3.832, 18.101], [6.642, 7.39, 21.72], [6.367, 5.009, 13.507], [5.021, 5.3, 16.266], [1.314, 1.061, 20.08], [3.879, 5.115, 12.587], [10.166, 3.773, 17.94], [4.894, 7.344, 23.672], [4.753, 8.747, 19.71], [6.653, 2.425, 19.592], [3.14, 10.112, 21.924], [6.719, 10.045, 14.014], [4.902, 0.962, 20.111], [4.891, 5.976, 22.199], [4.952, 10.305, 18.431], [8.762, 3.775, 15.593], [8.377, 9.955, 16.112], [9.732, 2.604, 16.511], [7.883, 3.711, 14.052], [9.613, 1.312, 17.782], [10.166, 6.282, 18.155], [3.4, 0.92, 17.995], [3.688, 9.819, 14.574], [1.085, 8.955, 15.592], [3.73, 3.201, 12.869], [6.584, 9.015, 17.946], [4.719, 3.437, 19.474], [5.131, 9.242, 13.498], [2.826, 8.65, 15.612], [7.371, 8.652, 15.188], [3.644, 3.726, 14.663], [2.237, 3.546, 15.851], [5.722, 7.776, 14.542], [8.891, 9.115, 11.954], [9.803, 8.662, 16.15], [1.42, 5.053, 16.016], [2.852, 3.431, 17.493], [8.773, 7.512, 15.189]]}, "run_times": ["melt and quench of 2 cells with the learned potential PET-MAD, 64 runs (167 atoms): 2,276 to 6,122 s each on 4 vCPUs (AMD EPYC, Intel Xeon).", "r²SCAN relaxation, 128 runs (167 atoms): 87 to 890 s each on 16 vCPUs (AMD EPYC, Intel Xeon).", "HSE06 single point, 4 runs (167 atoms): 673 to 1,024 s each on 16 vCPUs (AMD EPYC, Intel Xeon)."]}